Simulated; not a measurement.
{"formula": "PtTiS4", "space_group": "P2/m", "property": "Bader charges", "method": {"name": "r²SCAN+rVV10, with Bader's analysis of the density", "program": "our DFT code", "known_error": "In our tests on over 100 crystals, our DFT code's and VASP's mean charges of an element differed by 0.01 e in the median, and by about 0.3 e at most, in perchlorates, where our DFT code's match a calculation with all the electrons."}, "notes": ["Sites are numbered by element in the order of the structure's list, and are given only where an element's atoms differ by 0.05 e or more.", "A Bader charge is not an oxidation state: in a salt it's usually smaller, and in an alloy it also counts how the atoms share the space.", "Our own script averages the atoms' charges, and gives any maximum of the density on a bond between two like atoms of a non-metal or metalloid to those atoms.", "The values leave out spin–orbit coupling."], "caution": "The crystal's structure or ground state is in some doubt; see the notes after the results.", "structure": {"cell": {"a": 5.841, "b": 3.485, "c": 5.697, "beta": 91.35}, "sites": [["Pt", "1a", 0, 0, 0], ["Ti", "1e", 0.5, 0.5, 0], ["S", "2m", 0.3298, 0, 0.7525], ["S", "2n", 0.1619, 0.5, 0.2392]], "relaxed_in": "r²SCAN+rVV10", "starting_structure": "a calculated one from the Alexandria database"}, "values": {"mean_charges_e": {"Pt": 0.51, "Ti": 1.89, "S": -0.6}, "charges_of_unlike_sites_e": {"S1": -0.72, "S2": -0.48}, "mean_basin_volumes_Å3": {"Pt": 15.5, "Ti": 8.7, "S": 22.9}}, "ground_state": {"method": "r²SCAN+rVV10", "program": "our DFT code", "energy_above_hull_meV_per_atom": 79, "magnetic_order": "none"}, "notes_on_the_results": {"notes": ["The remaining notes are on the crystal's structure and ground state.", "At its size, the gap in r²SCAN+rVV10 is typically 20 to 40% too narrow, by our tests, and can be under half the real one."]}, "run_times": {"this_property": ["Our DFT code, r²SCAN+rVV10 single point with Bader charges (6 atoms, 320 k-points): 19 s on 4 vCPUs (AMD EPYC)."]}}